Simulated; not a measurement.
{"formula": "Sc6C2NSe3", "space_group": "C2/m", "property": "relaxed structure and formation energy", "method": {"name": "r²SCAN", "program": "dft", "known_error": "On compounds other than oxides and halides in our tests, it missed measured formation enthalpies by 0.06 eV per atom and volumes by 1.6% on average. Its competing phases and elements may have used any of our builds. Put on one zero, their energies agreed within 0.13 meV per atom in nine of ten, but about one magnetic run in fifty ended in another state."}, "notes": ["A learned potential took the relaxation's first steps, and DFT finished it. No distortion of lower symmetry was looked for, except any that an order of spins or orbitals brings, so the crystal may be unstable against one.", "The hull is built from a list of measured and predicted phases of these elements, in the same method. Most of those were relaxed by a learned potential and then loosely by DFT, which in a few left the potential's cell as it was.", "In our tests the cohesive energies of 22 transition metals missed by 0.4 eV per atom on average, and a compound carries its elements' errors in proportion.", "The states at the Fermi level are averaged over about 0.1 eV.", "A label such as Sc1 counts that element's sites, in the structure's order.", "Our list of phases has no other structure of this formula, so none was compared."], "structure": {"cell": {"a": 6.031, "b": 10.444, "c": 6.408, "beta": 108.28}, "sites": [["Sc", "4i", 0.2678, 0, 0.8026], ["Sc", "8j", 0.2324, 0.1667, 0.1972], ["C", "4g", 0, 0.3333, 0], ["N", "2a", 0, 0, 0], ["Se", "2d", 0, 0.5, 0.5], ["Se", "4h", 0, 0.1668, 0.5]], "relaxed_in": "r²SCAN", "before_relaxation": {"source": "a calculated one from the Alexandria database", "space_group": "C2/m", "cell": {"a": 6.04, "b": 10.459, "c": 6.449, "beta": 108.19}, "sites": [["Sc", "4i", 0.2681, 0, 0.8033], ["Sc", "8j", 0.2321, 0.1667, 0.1963], ["C", "4g", 0, 0.3332, 0], ["N", "2a", 0, 0, 0], ["Se", "2d", 0, 0.5, 0.5], ["Se", "4h", 0, 0.1669, 0.5]]}}, "values": {"formation_energy_eV_per_atom": -1.578, "energy_above_hull_meV_per_atom": 22, "cohesive_energy_eV_per_atom": 5.89, "band_gap_eV": 0.0, "states_at_fermi_level_per_eV_per_atom": 0.22, "unenhanced_sommerfeld_coefficient_mJ_per_K2_per_mol_of_atoms": 0.53, "density_g_per_cm3": 4.72, "volume_Å3_per_atom": 15.97, "magnetic_order": "none", "dimensions_of_bonding": 3, "is_polar": false, "nearest_neighbours_Å": {"Sc–C": 2.34, "Sc–N": 2.34, "Sc–Se": 2.73}, "neighbours": {"Sc1": "2 C at 2.34 Å, 1 N at 2.34 Å, 3 Se at 2.73 Å and 9 Sc (3 at 3.13 and 6 at 3.48 Å) [ScC₂NSe₃ octahedron, angles 79 to 96°]", "Sc2": "2 C at 2.34 Å, 1 N at 2.34 Å, 3 Se at 2.73 Å and 9 Sc (3 at 3.13 and 6 at 3.48 Å) [ScC₂NSe₃ octahedron, angles 79 to 96°]", "C": "6 Sc at 2.34 Å", "N": "6 Sc at 2.34 Å", "Se1": "6 Sc at 2.73 Å", "Se2": "6 Sc at 2.73 Å"}, "lowest_mixture_of_other_formulas": [{"formula": "Sc2CSe", "space_group": "P6_3/mmc", "share_of_atoms": 0.583, "formation_energy_eV_per_atom": -1.387, "structure_is_from": "OQMD"}, {"formula": "Sc6CSe5", "space_group": "C2/m", "share_of_atoms": 0.25, "formation_energy_eV_per_atom": -1.71, "structure_is_by_analogy": true}, {"formula": "ScN", "space_group": "Fm-3m", "share_of_atoms": 0.167, "formation_energy_eV_per_atom": -2.18, "structure_is_from": "the Materials Project"}], "energy_above_that_mixture_meV_per_atom": 22}, "notes_on_the_results": {"notes": ["Through its 2 C, 1 N and 3 Se, each Sc shares edges with 12 Sc, and corners with 6 Sc (Sc–C/N/Se–Sc 180°).", "The formation energy is relative to hcp Sc (ferromagnetic in r²SCAN, unlike the real metal; the moments lower that metal by about 40 meV per Sc atom), graphite, N₂ molecules and trigonal Se.", "No lower state came from starting with parallel spins."]}, "run_times": {"relaxation_and_ground_state": ["The learned potential PET-MAD, first guess at the structure, which DFT may not use (12 atoms): 16 s on 4 vCPUs (AMD EPYC).", "r²SCAN single point, 2 runs (12 atoms): 15 s (180 k-points, light settings) and 19 s (60 k-points, spin-polarised) on 4 vCPUs (AMD EPYC).", "r²SCAN single point, 3 runs (12 atoms): from 8 s (180 k-points, spin-polarised, light settings) to 13 s (8×8×8 k-mesh) on 16 vCPUs (AMD EPYC), summing to 31 s.", "r²SCAN relaxation (12 atoms, 192 k-points, 7 steps): 16 s on 16 vCPUs (AMD EPYC).", "r²SCAN single point with band energies (12 atoms, 240 k-points, bands at 366 k-points): 20 s on 16 vCPUs (AMD EPYC).", "Together these used 21 vCPU-minutes."]}}